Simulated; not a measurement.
{"material": "Ru on BP(110)", "family": "semiconductors under one contact", "design": {"semiconductor": "BP", "face": "(110)", "contact": "Ru"}, "name": "Ru on BP(110)", "semiconductor": "BP", "semiconductor_face": "(110)", "contact": "Ru", "contact_structure": "hcp", "contact_space_group": "P6_3/mmc", "spin": "none, so any magnetic order is left out", "terminating_element": null, "segregated_element": null, "method": "Periodic cells of alternating semiconductor and contact, each with two interfaces and its own orientation of the contact, which takes the strain. The learned potential PET-MAD chose each cell's endings and arrangement. Our DFT code then relaxed all but the semiconductor's middle in r²SCAN (PAW, 480 eV). A barrier joins r²SCAN's Fermi level to the bulk's HSE06 band edges through the electrostatic potential in that middle, with spin–orbit coupling in the valence edge. It and the interface energy are means of the cell's two interfaces. The interface energy is against the bulk semiconductor and the strained contact, whose strain energy is the learned potential's, at the chemical potentials given, which are in the middle of any range that is left free, and against the pure element for any added atoms. That with no reservoir has each cell at the potentials that favour it least, of those that the two crystals allow. A relaxation has settled once its forces are under 0.12 eV/Å and the next step promises under 0.03 eV, or once they are under 0.35 eV/Å and two steps have gained under 0.03 eV.", "check_against_measurements": {"summary": "The calculated electron barriers were compared with 84 published values, for cleanly laid metals and a few silicides on 16 semiconductors, and their difference between two semiconductors under one contact was 0.42 eV off (root mean square), or 0.38 eV without two partly finished cases. Diamond, SiC, GaN and ZnO were then set aside, as their barriers had been 0.6 to 1.2 eV off in separate checks of changing the contact, and on the other eleven it was 0.30 eV off, against 0.58 eV for predicting none, with barriers that were 0.16 eV too low on average, and nearly 0.4 eV on ZnS, ZnTe and CdTe. The difference between two contacts on one III–V crystal was worse than predicting none, and so was that between two nitrides or other such compounds on Si or Ge. On Ge, counting a later comparison, six of the seven contacts that were calculated under 0.35 eV measure 0.49 to 0.60. The ordered alloys, InAs, GaSb, AlSb, AlP, BP, BAs, BeTe, CdSe, the polar faces of CdS, compound contacts on any of these but Si and Ge, hole barriers, interface energies and the effect of changing the face are unchecked.", "properties": {"electron barrier": {"bar": "missed, with an error in a change of 0.42 eV, against a bar of 0.40 and 1.50 for predicting no change, once two partly finished cases are counted", "least_change_taken_as_resolved": "0.45 eV"}}, "failed": {"a barrier's change between two contacts on one III–V crystal": "an error in a change of 0.22 eV, against a bar of 0.40 and 0.17 for predicting no change", "a barrier's change between two nitrides or other such compounds on Si or Ge": "an error in a change of 0.36 eV, against a bar of 0.40 and 0.26 for predicting no change"}}, "notes": ["every interface is clean and at 0 K; the search lets the outer 3 to 4 Å of each crystal mix, which for a reactive metal can take up most or all of the contact, as that may be only 11 Å thick", "the search is short and can miss the lowest arrangement, and the barriers have no image lowering or band bending", "the k-mesh is shifted to leave out the zone's centre, so states at a band's very edge aren't sampled; a negative barrier means that the Fermi level lies in the band, and its size is rough", "VASP supplied the band edges' small steps from the k-mesh to the true extrema, and the spin–orbit shift"], "caution": "Some of these results are doubtful; see the notes after them.", "electron_barrier_eV": 1.22, "hole_barrier_eV": 0.72, "hse06_band_gap_eV": 1.95, "interface_energy_J_per_m2": 1.77, "interface_energy_with_no_reservoir_J_per_m2": 1.98, "values_are": "means over the cells", "cells_without_a_result": 0, "barrier_standard_error_eV": 0.1, "barrier_standard_error_is": "from the 0.14 eV by which such a contact's cells usually scatter", "chemical_potentials_against_the_elements_eV": {"B": -0.48, "P": -0.48, "Ru": 0.0}, "cells": [{"contact_face": "(10-10)", "contact_strains_percent": [6.2, -1.1], "area_angstrom2": 72.6, "formula": "B64P70Ru66", "electron_barrier_eV": 1.13, "hole_barrier_eV": 0.82, "interface_energy_J_per_m2": 1.53, "rough_electron_barriers_at_the_semiconductors_upper_and_lower_faces_from_the_field_in_its_middle_eV": [1.05, 1.2], "k_mesh": [6, 2, 1], "largest_force_eV_per_angstrom": 0.093, "relaxation_settled": true, "thickest_mixed_layer_angstrom": 1.3, "contact_atoms": 66, "contact_atoms_over_3.6_angstrom_from_the_semiconductors": 38, "structure_from_the_learned_potential": {"lattice_angstrom": [[3.205, 4.532, 0.0], [-9.614, 9.064, 0.0], [1.807, 1.904, 34.339]], "species": ["Ru", "Ru", "Ru", "Ru", "Ru", "Ru", "Ru", "Ru", "Ru", "Ru", "Ru", "Ru", "B", "Ru", "Ru", "Ru", "Ru", "P", "P", "P", "P", "P", "Ru", "Ru", "B", "P", "B", "P", "P", "P", "B", "B", "B", "P", "B", "P", "B", "P", "P", "B", "P", "P", "B", "B", "B", "P", "B", "P", "B", "P", "B", "P", "B", "P", "B", "P", "B", "P", "B", "P", "B", "P", "B", "P", "B", "P", "B", "P", "B", "P", "B", "P", "B", "P", "B", "P", "B", "P", "B", "P", "B", "P", "B", "P", "B", "P", "B", "P", "B", "P", "B", "P", "B", "P", "B", "P", "B", "P", "B", "P", "B", "P", "B", "P", "B", "P", "B", "P", "B", "P", "B", "P", "B", "P", "B", "P", "B", "P", "B", "P", "B", "P", "B", "P", "P", "B", "P", "B", "P", "B", "P", "B", "B", "P", "B", "P", "P", "B", "B", "B", "P", "B", "P", "P", "P", "P", "B", "P", "P", "B", "P", "B", "Ru", "Ru", "Ru", "Ru", "Ru", "Ru", "Ru", "Ru", "Ru", "Ru", "Ru", "Ru", "Ru", "Ru", "Ru", "Ru", "Ru", "Ru", "Ru", "Ru", "Ru", "Ru", "Ru", "Ru", "Ru", "Ru", "Ru", "Ru", "Ru", "Ru", "Ru", "Ru", "Ru", "Ru", "Ru", "Ru", "Ru", "Ru", "Ru", "Ru", "Ru", "Ru", "Ru", "Ru", "Ru", "Ru", "Ru", "Ru"], "cartesian_positions_angstrom": [[-3.611, 9.796, -13.399], [-5.206, 7.619, -13.372], [0.02, 7.452, -13.364], [-1.512, 5.26, -13.336], [-9.005, 9.797, -13.288], [-7.391, 12.013, -13.264], [-4.197, 5.22, -12.845], [-2.596, 7.601, -12.656], [-0.563, 2.951, -12.51], [-7.832, 7.495, -12.489], [1.1, 5.207, -12.432], [-6.118, 9.822, -12.29], [-6.084, 6.611, -11.756], [-2.619, 4.087, -11.044], [-6.56, 13.092, -10.99], [1.362, 1.988, -10.926], [-0.962, 6.498, -10.862], [-3.21, 6.208, -10.922], [-7.505, 8.98, -10.666], [-0.298, 4.377, -10.677], [-4.548, 10.35, -10.586], [-0.962, 1.536, -10.561], [-4.63, 7.904, -10.478], [-5.414, 5.146, -10.516], [-5.176, 6.503, -8.948], [-3.097, 3.375, -8.884], [-4.857, 11.26, -8.82], [-6.528, 7.979, -8.833], [-2.976, 8.191, -8.837], [-6.447, 12.383, -8.81], [-1.548, 6.886, -8.782], [-1.507, 2.26, -8.766], [1.588, 2.264, -8.736], [0.058, 3.399, -8.691], [-3.185, 4.562, -7.263], [-1.597, 5.697, -7.248], [-6.403, 13.552, -7.212], [-4.807, 10.169, -7.216], [-4.804, 5.7, -7.219], [-6.418, 9.066, -7.213], [-8.033, 10.164, -7.21], [1.643, 5.645, -7.207], [0.008, 4.593, -7.18], [-3.206, 9.082, -7.145], [-4.813, 11.319, -5.613], [-6.414, 7.921, -5.615], [-1.598, 6.805, -5.612], [-3.199, 3.414, -5.639], [-4.798, 6.813, -5.605], [-3.198, 7.93, -5.592], [1.597, 2.256, -5.608], [-6.411, 12.445, -5.605], [-1.593, 2.272, -5.616], [0.004, 3.406, -5.607], [-6.409, 9.064, -4.006], [-4.807, 10.197, -4.006], [-3.205, 4.532, -4.006], [-1.602, 5.665, -4.006], [-3.205, 9.064, -4.006], [-4.807, 5.665, -4.006], [0.0, 0.0, -4.006], [-8.012, 10.197, -4.006], [0.0, 4.532, -4.006], [1.602, 5.665, -4.006], [-4.807, 11.33, -2.403], [-6.409, 7.931, -2.403], [-1.602, 6.798, -2.403], [-3.205, 3.399, -2.403], [-4.807, 6.798, -2.403], [-3.205, 7.931, -2.403], [1.602, 2.266, -2.403], [-6.409, 12.463, -2.403], [-1.602, 2.266, -2.403], [0.0, 3.399, -2.403], [-6.409, 9.064, -0.801], [-4.807, 10.197, -0.801], [-3.205, 4.532, -0.801], [-1.602, 5.665, -0.801], [-3.205, 9.064, -0.801], [-4.807, 5.665, -0.801], [0.0, 0.0, -0.801], [-8.012, 10.197, -0.801], [0.0, 4.532, -0.801], [1.602, 5.665, -0.801], [-4.807, 11.33, 0.801], [-6.409, 7.931, 0.801], [-1.602, 6.798, 0.801], [-3.205, 3.399, 0.801], [-4.807, 6.798, 0.801], [-3.205, 7.931, 0.801], [1.602, 2.266, 0.801], [-6.409, 12.463, 0.801], [-1.602, 2.266, 0.801], [0.0, 3.399, 0.801], [-6.409, 9.064, 2.403], [-4.807, 10.197, 2.403], [-3.205, 4.532, 2.403], [-1.602, 5.665, 2.403], [-3.205, 9.064, 2.403], [-4.807, 5.665, 2.403], [0.0, 0.0, 2.403], [-8.012, 10.197, 2.403], [0.0, 4.532, 2.403], [1.602, 5.665, 2.403], [-4.807, 11.33, 4.006], [-6.409, 7.931, 4.006], [-1.602, 6.798, 4.006], [-3.205, 3.399, 4.006], [-4.807, 6.798, 4.006], [-3.205, 7.931, 4.006], [1.602, 2.266, 4.006], [-6.409, 12.463, 4.006], [-1.602, 2.266, 4.006], [0.0, 3.399, 4.006], [-6.421, 9.057, 5.619], [-4.821, 10.191, 5.615], [-3.196, 4.539, 5.595], [-1.595, 5.67, 5.596], [-3.229, 9.054, 5.592], [-4.827, 5.645, 5.608], [0.013, -0.003, 5.633], [-8.008, 10.208, 5.629], [0.005, 4.535, 5.605], [1.615, 5.659, 5.629], [-3.252, 7.889, 7.157], [-1.593, 6.842, 7.165], [-3.173, 3.39, 7.177], [-4.858, 6.787, 7.208], [0.013, 3.406, 7.208], [1.61, 2.302, 7.224], [-6.438, 7.916, 7.233], [-4.824, 11.316, 7.234], [-1.58, 2.278, 7.237], [-6.394, 12.466, 7.277], [-3.169, 4.602, 8.659], [-4.855, 5.54, 8.739], [-1.558, 5.737, 8.745], [-3.259, 8.958, 8.748], [0.012, 4.572, 8.75], [-6.464, 9.079, 8.782], [-4.849, 10.159, 8.824], [-9.556, 9.115, 8.836], [-8.016, 10.28, 8.868], [1.652, 5.639, 8.856], [-3.213, 7.864, 10.406], [-3.136, 4.122, 10.501], [-1.62, 6.584, 10.52], [0.16, 3.754, 10.524], [-6.676, 8.454, 10.658], [-4.947, 5.708, 10.661], [-5.576, 11.216, 10.753], [-1.474, 1.466, 10.779], [-7.83, 11.312, 10.94], [-9.098, 9.021, 11.145], [-5.006, 7.34, 11.84], [0.126, 6.935, 11.853], [-1.412, 4.808, 11.852], [-3.399, 9.578, 11.908], [-0.449, 2.33, 12.406], [1.227, 4.627, 12.42], [-6.063, 9.68, 12.487], [-4.023, 4.916, 12.523], [-2.414, 7.147, 12.61], [-7.57, 7.307, 12.621], [-6.414, 12.814, 13.982], [-8.048, 10.57, 13.953], [-2.154, 3.68, 14.11], [-0.543, 5.934, 14.144], [-4.248, 8.351, 14.152], [-5.798, 6.117, 14.165], [-1.588, 8.277, 14.82], [-3.171, 6.025, 14.837], [-1.09, 1.419, 14.819], [-5.255, 10.642, 14.865], [0.518, 3.68, 14.845], [-6.885, 8.402, 14.874], [-3.42, 9.462, 16.404], [-5.025, 7.211, 16.405], [-8.819, 9.418, 16.307], [0.26, 7.111, 16.383], [-7.2, 11.67, 16.319], [-1.354, 4.835, 16.4], [-3.994, 4.878, 17.111], [-2.37, 7.164, 17.147], [-6.088, 9.471, 17.211], [-0.271, 2.561, 17.143], [-4.509, 11.741, 17.156], [1.307, 4.83, 17.156], [-5.848, 6.076, 18.654], [-4.226, 8.335, 18.736], [-8.002, 10.547, 18.708], [-2.122, 3.691, 18.667], [-6.404, 12.81, 18.684], [-0.519, 5.994, 18.722], [-3.202, 5.971, 19.344], [-1.542, 8.351, 19.406], [-5.328, 10.608, 19.51], [0.534, 3.706, 19.481], [-6.937, 8.308, 19.498], [-1.064, 1.446, 19.489]]}, "structure_relaxed_in_r2scan": {"lattice_angstrom": [[3.205, 4.532, 0.0], [-9.614, 9.064, 0.0], [1.845, 1.829, 34.3]], "species": ["Ru", "Ru", "Ru", "Ru", "Ru", "Ru", "Ru", "Ru", "Ru", "Ru", "Ru", "Ru", "B", "Ru", "Ru", "Ru", "Ru", "P", "P", "P", "P", "P", "Ru", "Ru", "B", "P", "B", "P", "P", "P", "B", "B", "B", "P", "B", "P", "B", "P", "P", "B", "P", "P", "B", "B", "B", "P", "B", "P", "B", "P", "B", "P", "B", "P", "B", "P", "B", "P", "B", "P", "B", "P", "B", "P", "B", "P", "B", "P", "B", "P", "B", "P", "B", "P", "B", "P", "B", "P", "B", "P", "B", "P", "B", "P", "B", "P", "B", "P", "B", "P", "B", "P", "B", "P", "B", "P", "B", "P", "B", "P", "B", "P", "B", "P", "B", "P", "B", "P", "B", "P", "B", "P", "B", "P", "B", "P", "B", "P", "B", "P", "B", "P", "B", "P", "P", "B", "P", "B", "P", "B", "P", "B", "B", "P", "B", "P", "P", "B", "B", "B", "P", "B", "P", "P", "P", "P", "B", "P", "P", "B", "P", "B", "Ru", "Ru", "Ru", "Ru", "Ru", "Ru", "Ru", "Ru", "Ru", "Ru", "Ru", "Ru", "Ru", "Ru", "Ru", "Ru", "Ru", "Ru", "Ru", "Ru", "Ru", "Ru", "Ru", "Ru", "Ru", "Ru", "Ru", "Ru", "Ru", "Ru", "Ru", "Ru", "Ru", "Ru", "Ru", "Ru", "Ru", "Ru", "Ru", "Ru", "Ru", "Ru", "Ru", "Ru", "Ru", "Ru", "Ru", "Ru"], "cartesian_positions_angstrom": [[-3.643, 9.847, -13.405], [-5.252, 7.68, -13.368], [-0.04, 7.503, -13.347], [-1.577, 5.303, -13.292], [-9.089, 9.849, -13.29], [-7.38, 12.028, -13.235], [-4.232, 5.295, -12.797], [-2.696, 7.638, -12.613], [-0.644, 3.001, -12.504], [-7.838, 7.564, -12.518], [1.055, 5.244, -12.414], [-6.13, 9.864, -12.26], [-6.097, 6.64, -11.761], [-2.638, 4.104, -11.054], [-6.551, 13.104, -11.009], [1.317, 2.025, -10.954], [-0.987, 6.553, -10.843], [-3.206, 6.22, -10.888], [-7.516, 9.038, -10.64], [-0.302, 4.4, -10.667], [-4.553, 10.38, -10.608], [-0.998, 1.545, -10.553], [-4.637, 7.872, -10.442], [-5.47, 5.117, -10.523], [-5.174, 6.46, -8.944], [-3.096, 3.358, -8.864], [-4.855, 11.27, -8.829], [-6.544, 7.99, -8.833], [-2.972, 8.195, -8.814], [-6.452, 12.393, -8.801], [-1.551, 6.884, -8.749], [-1.508, 2.264, -8.754], [1.591, 2.28, -8.743], [0.053, 3.395, -8.675], [-3.186, 4.555, -7.254], [-1.598, 5.692, -7.229], [-6.395, 13.562, -7.204], [-4.813, 10.179, -7.213], [-4.818, 5.68, -7.205], [-6.425, 9.065, -7.206], [-8.03, 10.177, -7.211], [1.648, 5.646, -7.195], [0.01, 4.593, -7.168], [-3.224, 9.079, -7.132], [-4.815, 11.319, -5.613], [-6.414, 7.922, -5.611], [-1.603, 6.807, -5.61], [-3.201, 3.409, -5.632], [-4.802, 6.806, -5.6], [-3.204, 7.928, -5.585], [1.6, 2.259, -5.609], [-6.405, 12.45, -5.608], [-1.591, 2.27, -5.611], [0.006, 3.407, -5.601], [-6.409, 9.064, -4.006], [-4.807, 10.197, -4.006], [-3.205, 4.532, -4.006], [-1.602, 5.665, -4.006], [-3.205, 9.064, -4.006], [-4.807, 5.665, -4.006], [0.0, 0.0, -4.006], [-8.012, 10.197, -4.006], [0.0, 4.532, -4.006], [1.602, 5.665, -4.006], [-4.807, 11.33, -2.403], [-6.409, 7.931, -2.403], [-1.602, 6.798, -2.403], [-3.205, 3.399, -2.403], [-4.807, 6.798, -2.403], [-3.205, 7.931, -2.403], [1.602, 2.266, -2.403], [-6.409, 12.463, -2.403], [-1.602, 2.266, -2.403], [0.0, 3.399, -2.403], [-6.409, 9.064, -0.801], [-4.807, 10.197, -0.801], [-3.205, 4.532, -0.801], [-1.602, 5.665, -0.801], [-3.205, 9.064, -0.801], [-4.807, 5.665, -0.801], [0.0, 0.0, -0.801], [-8.012, 10.197, -0.801], [0.0, 4.532, -0.801], [1.602, 5.665, -0.801], [-4.807, 11.33, 0.801], [-6.409, 7.931, 0.801], [-1.602, 6.798, 0.801], [-3.205, 3.399, 0.801], [-4.807, 6.798, 0.801], [-3.205, 7.931, 0.801], [1.602, 2.266, 0.801], [-6.409, 12.463, 0.801], [-1.602, 2.266, 0.801], [0.0, 3.399, 0.801], [-6.409, 9.064, 2.403], [-4.807, 10.197, 2.403], [-3.205, 4.532, 2.403], [-1.602, 5.665, 2.403], [-3.205, 9.064, 2.403], [-4.807, 5.665, 2.403], [0.0, 0.0, 2.403], [-8.012, 10.197, 2.403], [0.0, 4.532, 2.403], [1.602, 5.665, 2.403], [-4.807, 11.33, 4.006], [-6.409, 7.931, 4.006], [-1.602, 6.798, 4.006], [-3.205, 3.399, 4.006], [-4.807, 6.798, 4.006], [-3.205, 7.931, 4.006], [1.602, 2.266, 4.006], [-6.409, 12.463, 4.006], [-1.602, 2.266, 4.006], [0.0, 3.399, 4.006], [-6.425, 9.056, 5.616], [-4.821, 10.192, 5.611], [-3.191, 4.539, 5.593], [-1.589, 5.671, 5.588], [-3.23, 9.056, 5.582], [-4.826, 5.647, 5.603], [0.02, -0.005, 5.64], [-8.004, 10.218, 5.635], [0.009, 4.535, 5.601], [1.621, 5.658, 5.629], [-3.247, 7.886, 7.134], [-1.582, 6.84, 7.151], [-3.158, 3.391, 7.167], [-4.857, 6.783, 7.199], [0.022, 3.413, 7.202], [1.626, 2.31, 7.233], [-6.441, 7.917, 7.22], [-4.823, 11.315, 7.228], [-1.566, 2.272, 7.233], [-6.382, 12.484, 7.296], [-3.151, 4.606, 8.642], [-4.851, 5.524, 8.716], [-1.555, 5.746, 8.723], [-3.252, 8.944, 8.722], [0.019, 4.582, 8.739], [-6.473, 9.082, 8.771], [-4.841, 10.126, 8.797], [-9.542, 9.137, 8.882], [-7.998, 10.311, 8.894], [1.657, 5.649, 8.861], [-3.24, 7.851, 10.384], [-3.123, 4.159, 10.496], [-1.598, 6.582, 10.502], [0.142, 3.815, 10.532], [-6.667, 8.407, 10.62], [-4.935, 5.662, 10.64], [-5.489, 11.127, 10.772], [-1.543, 1.572, 10.758], [-7.703, 11.498, 10.943], [-8.921, 9.116, 11.313], [-5.029, 7.306, 11.809], [0.114, 6.994, 11.855], [-1.421, 4.867, 11.855], [-3.381, 9.576, 11.857], [-0.399, 2.38, 12.344], [1.27, 4.707, 12.393], [-6.178, 9.647, 12.46], [-4.032, 4.922, 12.526], [-2.433, 7.185, 12.596], [-7.586, 7.248, 12.646], [-6.445, 12.771, 13.956], [-8.105, 10.502, 13.958], [-2.192, 3.681, 14.088], [-0.533, 5.933, 14.132], [-4.251, 8.349, 14.128], [-5.81, 6.078, 14.146], [-1.601, 8.264, 14.814], [-3.191, 6.028, 14.814], [-1.132, 1.401, 14.785], [-5.252, 10.624, 14.863], [0.479, 3.643, 14.798], [-6.882, 8.357, 14.897], [-3.416, 9.439, 16.393], [-5.02, 7.187, 16.393], [-8.875, 9.378, 16.28], [0.257, 7.092, 16.373], [-7.23, 11.656, 16.299], [-1.36, 4.822, 16.394], [-3.995, 4.868, 17.102], [-2.383, 7.152, 17.133], [-6.103, 9.452, 17.19], [-0.288, 2.544, 17.12], [-4.495, 11.72, 17.137], [1.305, 4.82, 17.138], [-5.834, 6.057, 18.64], [-4.252, 8.332, 18.704], [-8.03, 10.515, 18.661], [-2.125, 3.684, 18.649], [-6.426, 12.788, 18.632], [-0.528, 5.958, 18.681], [-3.186, 5.972, 19.34], [-1.534, 8.307, 19.398], [-5.339, 10.598, 19.484], [0.516, 3.669, 19.447], [-6.946, 8.287, 19.46], [-1.067, 1.414, 19.471]]}}, {"contact_face": "(0001)", "contact_strains_percent": [-1.2, -3.2], "area_angstrom2": 72.6, "formula": "B68P70Ru96", "electron_barrier_eV": 1.32, "hole_barrier_eV": 0.63, "interface_energy_J_per_m2": 2.0, "k_mesh": [4, 4, 1], "largest_force_eV_per_angstrom": 0.113, "relaxation_settled": true, "thickest_mixed_layer_angstrom": 0.0, "contact_atoms": 96, "contact_atoms_over_3.6_angstrom_from_the_semiconductors": 72, "structure_from_the_learned_potential": {"lattice_angstrom": [[-6.409, 4.532, 0.0], [-3.205, -9.064, 0.0], [-3.021, 0.273, 39.816]], "species": ["Ru", "Ru", "Ru", "Ru", "Ru", "Ru", "Ru", "Ru", "Ru", "Ru", "Ru", "Ru", "Ru", "Ru", "Ru", "Ru", "Ru", "Ru", "Ru", "Ru", "Ru", "Ru", "Ru", "Ru", "B", "B", "P", "P", "P", "P", "B", "B", "P", "P", "P", "P", "P", "B", "B", "B", "B", "P", "B", "B", "B", "P", "B", "B", "P", "P", "P", "P", "B", "P", "P", "B", "P", "B", "B", "P", "B", "B", "P", "B", "P", "B", "P", "B", "P", "B", "P", "B", "P", "B", "P", "B", "P", "B", "P", "B", "P", "B", "P", "B", "P", "B", "P", "B", "P", "B", "P", "B", "P", "B", "P", "B", "P", "B", "P", "B", "P", "B", "P", "B", "P", "B", "P", "B", "P", "B", "P", "B", "P", "B", "P", "B", "P", "B", "P", "B", "P", "B", "P", "B", "P", "B", "P", "B", "P", "B", "P", "B", "P", "B", "P", "B", "P", "B", "P", "B", "P", "B", "P", "B", "B", "B", "P", "B", "B", "P", "P", "P", "P", "P", "B", "B", "P", "P", "P", "P", "B", "B", "Ru", "Ru", "Ru", "Ru", "Ru", "Ru", "Ru", "Ru", "Ru", "Ru", "Ru", "Ru", "Ru", "Ru", "Ru", "Ru", "Ru", "Ru", "Ru", "Ru", "Ru", "Ru", "Ru", "Ru", "Ru", "Ru", "Ru", "Ru", "Ru", "Ru", "Ru", "Ru", "Ru", "Ru", "Ru", "Ru", "Ru", "Ru", "Ru", "Ru", "Ru", "Ru", "Ru", "Ru", "Ru", "Ru", "Ru", "Ru", "Ru", "Ru", "Ru", "Ru", "Ru", "Ru", "Ru", "Ru", "Ru", "Ru", "Ru", "Ru", "Ru", "Ru", "Ru", "Ru", "Ru", "Ru", "Ru", "Ru", "Ru", "Ru", "Ru", "Ru"], "cartesian_positions_angstrom": [[-1.824, 1.187, -16.148], [-4.543, -2.58, -16.13], [-6.143, 4.224, -16.128], [-6.656, -1.081, -16.135], [-4.819, -5.214, -16.149], [-2.399, -4.066, -16.126], [-2.663, -6.77, -16.128], [-2.152, -1.474, -16.113], [-4.029, 2.703, -16.109], [-4.288, 0.037, -16.105], [-6.406, 1.555, -16.101], [-6.943, -3.74, -16.079], [-3.288, -5.323, -14.123], [-5.678, -6.521, -14.093], [-2.761, -0.06, -14.084], [-7.574, -2.352, -14.044], [-4.889, 1.436, -14.032], [-0.659, -1.643, -13.951], [-7.305, 0.337, -13.944], [-5.428, -3.875, -13.851], [-7.807, -5.018, -13.811], [-3.582, -7.913, -13.759], [-3.002, -2.715, -13.694], [-5.167, -1.192, -13.704], [-1.433, -2.862, -12.344], [-4.599, -2.68, -12.24], [-6.252, 4.041, -12.239], [-6.216, -5.298, -12.161], [-3.44, -0.997, -12.132], [-6.715, -0.894, -12.09], [-4.79, -6.839, -12.022], [-8.062, -2.255, -11.879], [-3.238, -5.728, -11.862], [-4.819, 1.169, -10.533], [-1.572, -3.387, -10.451], [-1.66, 1.115, -10.44], [-4.782, -3.374, -10.417], [-3.257, -0.024, -10.418], [-3.192, -9.012, -10.394], [-6.392, 0.024, -10.376], [-6.376, -4.511, -10.377], [-7.972, -3.386, -10.358], [-3.193, -4.5, -10.357], [-4.8, 2.254, -8.869], [-1.596, -2.237, -8.849], [-6.394, 3.396, -8.848], [-4.813, -6.809, -8.823], [-4.798, -2.243, -8.815], [-6.403, -5.68, -8.824], [-3.207, -1.129, -8.821], [-6.396, -1.121, -8.808], [-3.2, -5.666, -8.792], [-7.993, -2.249, -8.773], [-1.598, -3.393, -7.235], [-4.801, 1.144, -7.233], [-3.197, -9.067, -7.227], [-4.805, -3.4, -7.22], [-6.406, -4.538, -7.217], [-3.203, 0.006, -7.22], [-4.801, -7.934, -7.218], [-6.4, 0.011, -7.214], [-3.202, -4.53, -7.201], [-8.005, -3.4, -7.198], [-4.808, -2.264, -5.613], [-6.404, -5.667, -5.612], [-4.803, 2.266, -5.616], [-6.408, -1.126, -5.612], [-1.602, -2.264, -5.619], [-3.201, -5.662, -5.604], [-4.802, -6.8, -5.611], [-3.206, -1.13, -5.616], [-8.008, -2.264, -5.602], [-6.406, 3.399, -5.617], [-3.205, 0.0, -4.006], [-4.807, -3.399, -4.006], [-6.409, -4.532, -4.006], [-4.807, 1.133, -4.006], [0.0, 0.0, -4.006], [-1.602, -3.399, -4.006], [-3.205, -4.532, -4.006], [-1.602, 1.133, -4.006], [-6.409, 0.0, -4.006], [-8.012, -3.399, -4.006], [-4.807, -6.798, -2.403], [-3.205, -1.133, -2.403], [-4.807, -2.266, -2.403], [-6.409, -5.665, -2.403], [-8.012, -2.266, -2.403], [-6.409, 3.399, -2.403], [-1.602, -2.266, -2.403], [-3.205, -5.665, -2.403], [-4.807, 2.266, -2.403], [-6.409, -1.133, -2.403], [-3.205, -4.532, -0.801], [-1.602, 1.133, -0.801], [-3.205, 0.0, -0.801], [-4.807, -3.399, -0.801], [-6.409, 0.0, -0.801], [-8.012, -3.399, -0.801], [0.0, 0.0, -0.801], [-1.602, -3.399, -0.801], [-6.409, -4.532, -0.801], [-4.807, 1.133, -0.801], [-1.602, -2.266, 0.801], [-3.205, -5.665, 0.801], [-4.807, -6.798, 0.801], [-3.205, -1.133, 0.801], [-4.807, 2.266, 0.801], [-6.409, -1.133, 0.801], [-8.012, -2.266, 0.801], [-6.409, 3.399, 0.801], [-4.807, -2.266, 0.801], [-6.409, -5.665, 0.801], [0.0, 0.0, 2.403], [-1.602, -3.399, 2.403], [-3.205, -4.532, 2.403], [-1.602, 1.133, 2.403], [-6.409, -4.532, 2.403], [-4.807, 1.133, 2.403], [-6.409, 0.0, 2.403], [-8.012, -3.399, 2.403], [-3.205, 0.0, 2.403], [-4.807, -3.399, 2.403], [-8.012, -2.266, 4.006], [-6.409, 3.399, 4.006], [-1.602, -2.266, 4.006], [-3.205, -5.665, 4.006], [-4.807, -2.266, 4.006], [-6.409, -5.665, 4.006], [-4.807, 2.266, 4.006], [-6.409, -1.133, 4.006], [-4.807, -6.798, 4.006], [-3.205, -1.133, 4.006], [-6.425, -0.015, 5.613], [-8.022, -3.401, 5.607], [0.001, 0.017, 5.602], [-1.605, -3.419, 5.614], [-3.193, 0.015, 5.577], [-4.801, -3.41, 5.618], [-6.413, -4.511, 5.632], [-4.809, 1.127, 5.591], [-3.205, -4.554, 5.648], [-1.597, 1.142, 5.6], [-4.803, 2.292, 7.153], [-4.807, -6.77, 7.161], [-4.807, -2.221, 7.158], [-3.175, -1.13, 7.154], [-1.58, -2.258, 7.179], [-8.073, -2.298, 7.206], [-6.395, 3.411, 7.198], [-6.481, -1.157, 7.226], [-6.394, -5.649, 7.252], [-3.226, -5.636, 7.319], [-4.855, 1.059, 8.66], [-3.274, -0.003, 8.68], [-6.395, -0.063, 8.82], [-5.138, -7.69, 8.857], [-8.266, -3.291, 8.923], [-4.656, -2.801, 8.981], [-1.424, -3.012, 8.99], [-6.204, 4.122, 9.001], [-6.263, -5.14, 9.174], [-3.593, -7.988, 10.472], [-5.185, -1.14, 10.478], [-7.835, -4.978, 10.524], [-3.044, -2.738, 10.601], [-0.595, -1.566, 10.638], [-5.714, -6.492, 10.731], [-5.447, -3.873, 10.747], [-3.271, -5.355, 10.813], [-2.774, -0.069, 10.852], [-7.583, -2.307, 10.862], [-7.288, 0.257, 10.868], [-4.886, 1.46, 10.919], [-3.912, -3.938, 12.862], [-4.178, -6.597, 12.863], [-3.647, -1.324, 12.875], [-1.207, -0.17, 12.888], [-8.441, -3.588, 12.892], [-6.011, -2.413, 12.897], [-5.519, 2.889, 12.908], [-8.195, -0.917, 12.929], [-1.505, -2.801, 12.929], [-3.361, 1.35, 12.944], [-5.779, 0.194, 12.957], [-6.33, -5.087, 12.936], [-3.299, -5.338, 15.072], [-5.423, -3.826, 15.048], [-5.681, -6.464, 15.071], [-2.75, -0.062, 15.057], [-3.024, -2.695, 15.054], [-7.558, -2.324, 15.052], [-7.83, -4.959, 15.068], [-4.894, 1.467, 15.078], [-5.149, -1.186, 15.074], [-3.552, -7.975, 15.036], [-0.617, -1.557, 15.064], [-7.294, 0.334, 15.079], [-4.169, -6.59, 17.224], [-6.308, -5.075, 17.228], [-3.368, 1.342, 17.214], [-3.636, -1.303, 17.226], [-3.905, -3.942, 17.217], [-8.447, -3.567, 17.223], [-5.508, 2.857, 17.226], [-5.773, 0.209, 17.23], [-6.041, -2.434, 17.219], [-1.232, -0.163, 17.216], [-1.504, -2.809, 17.231], [-8.179, -0.924, 17.213], [-3.286, -5.337, 19.376], [-5.422, -3.824, 19.376], [-5.688, -6.47, 19.377], [-2.75, -0.053, 19.372], [-3.021, -2.694, 19.389], [-7.56, -2.315, 19.368], [-7.827, -4.957, 19.387], [-4.888, 1.46, 19.376], [-5.155, -1.184, 19.387], [-3.554, -7.982, 19.384], [-0.618, -1.557, 19.379], [-7.293, 0.326, 19.382], [-4.169, -6.589, 21.538], [-6.302, -5.078, 21.533], [-3.363, 1.34, 21.515], [-3.636, -1.299, 21.558], [-3.906, -3.945, 21.54], [-8.447, -3.555, 21.543], [-5.512, 2.851, 21.535], [-5.773, 0.213, 21.538], [-6.047, -2.434, 21.541], [-1.236, -0.167, 21.551], [-1.498, -2.814, 21.528], [-8.176, -0.926, 21.54]]}, "structure_relaxed_in_r2scan": {"lattice_angstrom": [[-6.409, 4.532, 0.0], [-3.205, -9.064, 0.0], [-2.991, 0.269, 39.777]], "species": ["Ru", "Ru", "Ru", "Ru", "Ru", "Ru", "Ru", "Ru", "Ru", "Ru", "Ru", "Ru", "Ru", "Ru", "Ru", "Ru", "Ru", "Ru", "Ru", "Ru", "Ru", "Ru", "Ru", "Ru", "B", "B", "P", "P", "P", "P", "B", "B", "P", "P", "P", "P", "P", "B", "B", "B", "B", "P", "B", "B", "B", "P", "B", "B", "P", "P", "P", "P", "B", "P", "P", "B", "P", "B", "B", "P", "B", "B", "P", "B", "P", "B", "P", "B", "P", "B", "P", "B", "P", "B", "P", "B", "P", "B", "P", "B", "P", "B", "P", "B", "P", "B", "P", "B", "P", "B", "P", "B", "P", "B", "P", "B", "P", "B", "P", "B", "P", "B", "P", "B", "P", "B", "P", "B", "P", "B", "P", "B", "P", "B", "P", "B", "P", "B", "P", "B", "P", "B", "P", "B", "P", "B", "P", "B", "P", "B", "P", "B", "P", "B", "P", "B", "P", "B", "P", "B", "P", "B", "P", "B", "B", "B", "P", "B", "B", "P", "P", "P", "P", "P", "B", "B", "P", "P", "P", "P", "B", "B", "Ru", "Ru", "Ru", "Ru", "Ru", "Ru", "Ru", "Ru", "Ru", "Ru", "Ru", "Ru", "Ru", "Ru", "Ru", "Ru", "Ru", "Ru", "Ru", "Ru", "Ru", "Ru", "Ru", "Ru", "Ru", "Ru", "Ru", "Ru", "Ru", "Ru", "Ru", "Ru", "Ru", "Ru", "Ru", "Ru", "Ru", "Ru", "Ru", "Ru", "Ru", "Ru", "Ru", "Ru", "Ru", "Ru", "Ru", "Ru", "Ru", "Ru", "Ru", "Ru", "Ru", "Ru", "Ru", "Ru", "Ru", "Ru", "Ru", "Ru", "Ru", "Ru", "Ru", "Ru", "Ru", "Ru", "Ru", "Ru", "Ru", "Ru", "Ru", "Ru"], "cartesian_positions_angstrom": [[-1.862, 1.187, -16.111], [-4.565, -2.584, -16.108], [-6.168, 4.214, -16.128], [-6.688, -1.089, -16.1], [-4.849, -5.221, -16.119], [-2.428, -4.072, -16.087], [-2.685, -6.764, -16.102], [-2.161, -1.467, -16.081], [-4.063, 2.694, -16.074], [-4.318, 0.048, -16.061], [-6.422, 1.561, -16.062], [-6.964, -3.728, -16.05], [-3.311, -5.343, -14.08], [-5.71, -6.536, -14.045], [-2.795, -0.055, -14.05], [-7.616, -2.357, -13.992], [-4.912, 1.433, -13.956], [-0.675, -1.654, -13.896], [-7.348, 0.336, -13.918], [-5.453, -3.879, -13.842], [-7.808, -4.998, -13.835], [-3.619, -7.932, -13.831], [-3.027, -2.71, -13.748], [-5.197, -1.193, -13.719], [-1.458, -2.834, -12.325], [-4.648, -2.686, -12.242], [-6.259, 4.084, -12.253], [-6.231, -5.28, -12.153], [-3.47, -1.01, -12.134], [-6.714, -0.879, -12.059], [-4.747, -6.859, -12.019], [-8.049, -2.22, -11.833], [-3.23, -5.718, -11.821], [-4.811, 1.187, -10.555], [-1.577, -3.381, -10.443], [-1.66, 1.104, -10.44], [-4.795, -3.37, -10.408], [-3.262, -0.037, -10.412], [-3.189, -9.012, -10.391], [-6.381, 0.04, -10.366], [-6.384, -4.515, -10.361], [-7.974, -3.384, -10.345], [-3.2, -4.484, -10.348], [-4.798, 2.25, -8.864], [-1.598, -2.237, -8.841], [-6.393, 3.392, -8.845], [-4.818, -6.815, -8.822], [-4.807, -2.247, -8.805], [-6.406, -5.684, -8.814], [-3.212, -1.135, -8.817], [-6.398, -1.118, -8.801], [-3.205, -5.668, -8.792], [-7.995, -2.246, -8.768], [-1.6, -3.395, -7.231], [-4.803, 1.141, -7.231], [-3.197, -9.069, -7.225], [-4.808, -3.402, -7.213], [-6.408, -4.538, -7.211], [-3.205, 0.003, -7.216], [-4.802, -7.938, -7.217], [-6.404, 0.012, -7.207], [-3.206, -4.532, -7.199], [-8.007, -3.4, -7.195], [-4.808, -2.265, -5.611], [-6.408, -5.668, -5.609], [-4.804, 2.264, -5.615], [-6.408, -1.128, -5.608], [-1.602, -2.265, -5.618], [-3.203, -5.665, -5.602], [-4.804, -6.8, -5.611], [-3.205, -1.131, -5.613], [-8.009, -2.264, -5.6], [-6.406, 3.398, -5.616], [-3.205, 0.0, -4.006], [-4.807, -3.399, -4.006], [-6.409, -4.532, -4.006], [-4.807, 1.133, -4.006], [0.0, 0.0, -4.006], [-1.602, -3.399, -4.006], [-3.205, -4.532, -4.006], [-1.602, 1.133, -4.006], [-6.409, 0.0, -4.006], [-8.012, -3.399, -4.006], [-4.807, -6.798, -2.403], [-3.205, -1.133, -2.403], [-4.807, -2.266, -2.403], [-6.409, -5.665, -2.403], [-8.012, -2.266, -2.403], [-6.409, 3.399, -2.403], [-1.602, -2.266, -2.403], [-3.205, -5.665, -2.403], [-4.807, 2.266, -2.403], [-6.409, -1.133, -2.403], [-3.205, -4.532, -0.801], [-1.602, 1.133, -0.801], [-3.205, 0.0, -0.801], [-4.807, -3.399, -0.801], [-6.409, 0.0, -0.801], [-8.012, -3.399, -0.801], [0.0, 0.0, -0.801], [-1.602, -3.399, -0.801], [-6.409, -4.532, -0.801], [-4.807, 1.133, -0.801], [-1.602, -2.266, 0.801], [-3.205, -5.665, 0.801], [-4.807, -6.798, 0.801], [-3.205, -1.133, 0.801], [-4.807, 2.266, 0.801], [-6.409, -1.133, 0.801], [-8.012, -2.266, 0.801], [-6.409, 3.399, 0.801], [-4.807, -2.266, 0.801], [-6.409, -5.665, 0.801], [0.0, 0.0, 2.403], [-1.602, -3.399, 2.403], [-3.205, -4.532, 2.403], [-1.602, 1.133, 2.403], [-6.409, -4.532, 2.403], [-4.807, 1.133, 2.403], [-6.409, 0.0, 2.403], [-8.012, -3.399, 2.403], [-3.205, 0.0, 2.403], [-4.807, -3.399, 2.403], [-8.012, -2.266, 4.006], [-6.409, 3.399, 4.006], [-1.602, -2.266, 4.006], [-3.205, -5.665, 4.006], [-4.807, -2.266, 4.006], [-6.409, -5.665, 4.006], [-4.807, 2.266, 4.006], [-6.409, -1.133, 4.006], [-4.807, -6.798, 4.006], [-3.205, -1.133, 4.006], [-6.421, -0.017, 5.619], [-8.022, -3.402, 5.609], [-0.003, 0.018, 5.597], [-1.601, -3.42, 5.611], [-3.191, 0.019, 5.573], [-4.794, -3.411, 5.62], [-6.41, -4.507, 5.628], [-4.807, 1.129, 5.593], [-3.196, -4.55, 5.638], [-1.593, 1.148, 5.598], [-4.801, 2.309, 7.148], [-4.775, -6.743, 7.148], [-4.794, -2.225, 7.167], [-3.167, -1.12, 7.148], [-1.579, -2.261, 7.173], [-8.078, -2.302, 7.206], [-6.4, 3.417, 7.191], [-6.467, -1.17, 7.236], [-6.385, -5.637, 7.248], [-3.21, -5.597, 7.33], [-4.818, 1.066, 8.617], [-3.212, 0.056, 8.628], [-6.258, -0.164, 8.872], [-5.101, -7.666, 8.815], [-8.288, -3.263, 8.939], [-4.674, -2.749, 9.013], [-1.49, -2.907, 9.019], [-6.252, 4.121, 9.003], [-6.263, -5.117, 9.163], [-3.614, -7.969, 10.512], [-5.196, -1.192, 10.653], [-7.859, -4.967, 10.541], [-3.073, -2.712, 10.655], [-0.599, -1.538, 10.638], [-5.731, -6.491, 10.694], [-5.447, -3.872, 10.738], [-3.276, -5.347, 10.752], [-2.808, -0.063, 10.795], [-7.575, -2.302, 10.832], [-7.314, 0.262, 10.749], [-4.906, 1.457, 10.87], [-3.915, -3.961, 12.861], [-4.174, -6.584, 12.816], [-3.636, -1.302, 12.859], [-1.239, -0.167, 12.876], [-8.444, -3.569, 12.893], [-6.042, -2.43, 12.891], [-5.525, 2.892, 12.861], [-8.209, -0.92, 12.882], [-1.514, -2.814, 12.925], [-3.376, 1.337, 12.915], [-5.8, 0.211, 12.909], [-6.343, -5.097, 12.92], [-3.297, -5.341, 15.054], [-5.43, -3.841, 15.038], [-5.696, -6.473, 15.022], [-2.755, -0.056, 15.029], [-3.035, -2.704, 15.027], [-7.565, -2.315, 15.031], [-7.836, -4.968, 15.033], [-4.897, 1.459, 15.059], [-5.159, -1.189, 15.009], [-3.565, -7.987, 15.009], [-0.627, -1.562, 15.037], [-7.306, 0.318, 15.031], [-4.173, -6.59, 17.189], [-6.311, -5.08, 17.215], [-3.37, 1.344, 17.206], [-3.639, -1.301, 17.197], [-3.909, -3.942, 17.211], [-8.448, -3.569, 17.217], [-5.509, 2.861, 17.189], [-5.779, 0.202, 17.206], [-6.042, -2.429, 17.205], [-1.238, -0.162, 17.207], [-1.503, -2.812, 17.213], [-8.176, -0.92, 17.203], [-3.284, -5.34, 19.362], [-5.422, -3.83, 19.369], [-5.692, -6.479, 19.36], [-2.752, -0.054, 19.358], [-3.023, -2.706, 19.381], [-7.563, -2.321, 19.349], [-7.829, -4.964, 19.362], [-4.891, 1.457, 19.372], [-5.155, -1.194, 19.367], [-3.555, -7.996, 19.373], [-0.617, -1.561, 19.358], [-7.297, 0.318, 19.367], [-4.166, -6.588, 21.504], [-6.304, -5.079, 21.532], [-3.362, 1.34, 21.538], [-3.636, -1.306, 21.547], [-3.904, -3.946, 21.552], [-8.443, -3.562, 21.56], [-5.51, 2.852, 21.554], [-5.776, 0.209, 21.51], [-6.036, -2.435, 21.559], [-1.231, -0.166, 21.558], [-1.499, -2.82, 21.519], [-8.173, -0.923, 21.55]]}}], "notes_on_the_results": {"notes": ["in cell 1 the two interfaces together are rich in the semiconductor's anions, as the search could choose among a face's endings and add atoms; a real contact with fewer to draw on could have another barrier", "the search could add or remove atoms at the chemical potentials given, as if from a reservoir, and the interface energy includes what that gained; had the two crystals been their only source, with pure elements left over, the same cells would give 1.98 J/m², or less if those elements reacted in turn"]}, "run_times": ["structure search with the learned potential PET-MAD, 4 runs (160 to 234 atoms): 910 to 1,259 s each on 16 vCPUs (AMD EPYC).", "r²SCAN relaxation in our DFT code, 2 runs (200 to 234 atoms): 391 to 594 s each on 16 vCPUs (AMD EPYC).", "r²SCAN single point in our DFT code (200 atoms): 1,198 s on 16 vCPUs (AMD EPYC).", "r²SCAN single point in our DFT code (234 atoms): 153 s on 60 vCPUs (AMD EPYC)."]}